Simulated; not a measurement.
{"formula": "Ta2CrFe", "space_group": "Cmcm", "property": "relaxed structure and formation energy", "method": {"name": "r²SCAN", "program": "dft", "known_error": "On magnetic metals in our tests, it missed measured formation enthalpies by 0.08 eV per atom and volumes by 2% on average. Its competing phases and elements may have used any of our builds. Put on one zero, their energies agreed within 0.13 meV per atom in nine of ten, but about one magnetic run in fifty ended in another state."}, "notes": ["A learned potential took the relaxation's first steps, and DFT finished it. No distortion of lower symmetry was looked for, except any that an order of spins or orbitals brings, so the crystal may be unstable against one.", "The values with spin–orbit coupling rest on a further run, with no atom moved and the spins started along c. All the others leave it out.", "The hull is built from a list of measured and predicted phases of these elements, in the same method. Most of those were relaxed by a learned potential and then loosely by DFT, which in a few left the potential's cell as it was.", "In our tests the cohesive energies of 22 transition metals missed by 0.4 eV per atom on average, and a compound carries its elements' errors in proportion.", "The states at the Fermi level are averaged over about 0.1 eV.", "The formation energy is relative to bcc Ta, antiferromagnetic bcc Cr and ferromagnetic bcc Fe.", "r²SCAN puts the magnetic metals Cr, Fe and Co too low in energy beside many of their compounds, so one that has been made can seem unstable, most of all where that element is among its competing phases. In our tests, the formation energies of CoSb, Co₂P, Zr₂Co, HfCo₂, FeGe, FeSi and Cr₃Si lay about 0.1 to 0.2 eV per atom above measured ones, but those of Pt's alloys with Cr or Fe (CrPt₃, FePt, FePt₃ and Fe₃Pt) lay about as far below.", "r²SCAN can give a metal moments that are too large, or that the real one lacks, and can choose the wrong order."], "caution": "Some of these results are doubtful; see the notes after them.", "structure": {"cell": {"a": 7.987, "b": 6.186, "c": 4.8}, "sites": [["Ta", "8g", 0.1953, 0.3522, 0.25], ["Cr", "4a", 0, 0, 0], ["Fe", "4c", 0, 0.6593, 0.25]], "relaxed_in": "r²SCAN", "before_relaxation": {"source": "a calculated one from the Open Quantum Materials Database", "space_group": "Cmcm", "cell": {"a": 7.945, "b": 6.12, "c": 4.806}, "sites": [["Ta", "8g", 0.1928, 0.3522, 0.25], ["Cr", "4a", 0, 0, 0], ["Fe", "4c", 0, 0.6651, 0.25]]}}, "values": {"formation_energy_eV_per_atom": 0.092, "energy_above_hull_meV_per_atom": 142, "cohesive_energy_eV_per_atom": 5.92, "band_gap_eV": 0.0, "states_at_fermi_level_per_eV_per_atom": 0.88, "unenhanced_sommerfeld_coefficient_mJ_per_K2_per_mol_of_atoms": 2.07, "density_g_per_cm3": 13.16, "volume_Å3_per_atom": 14.82, "magnetic_order": "ferrimagnetic", "kind_of_order_is_decided_in_this_method": true, "net_moment_μB_per_formula_unit": 1.2, "formation_energy_with_spin_orbit_eV_per_atom": 0.082, "band_gap_with_spin_orbit_eV": 0.0, "states_at_fermi_level_with_spin_orbit_per_eV_per_atom": 0.86, "dimensions_of_bonding": 3, "is_polar": false, "nearest_neighbours_Å": {"Cr–Cr": 2.4, "Cr–Fe": 2.43, "Ta–Fe": 2.46}, "neighbours": {"Ta": "4 Fe (1 at 2.46, 1 at 2.71 and 2 at 2.86 Å), 7 Ta at 2.85 to 3.21 Å and 4 Cr (2 at 2.86 and 2 at 2.94 Å)", "Cr": "2 Cr at 2.40 Å, 2 Fe at 2.43 Å and 8 Ta (4 at 2.86 and 4 at 2.94 Å) [icosahedron]", "Fe": "2 Cr at 2.43 Å and 8 Ta (2 at 2.46, 2 at 2.71 and 4 at 2.86 Å)"}, "shortest_distances_of_other_pairs_Å": {"Fe–Fe": 3.11}, "lowest_mixture_of_other_formulas": [{"formula": "Ta7Fe6", "space_group": "R-3m", "share_of_atoms": 0.542, "formation_energy_eV_per_atom": -0.089, "structure_is_from": "the Materials Project"}, {"formula": "Cr", "share_of_atoms": 0.25}, {"formula": "Ta", "space_group": "P-42_1m", "share_of_atoms": 0.208, "formation_energy_eV_per_atom": -0.01, "lies_below_the_elements_reference": true, "structure_is_from": "the Materials Project"}], "energy_above_that_mixture_meV_per_atom": 142}, "notes_on_the_results": {"notes": ["Another structure of this formula, one from the Materials Project in space group Fm-3m, lies 88 meV per atom below the crystal. That structure has a formation energy of 0.004 eV per atom and 14.2 Å³ per atom, and is listed with 4 atoms in its primitive cell. On its own mesh of k-points, that structure's gap is zero in r²SCAN.", "In its magnetic order, a distortion strains the crystal by up to 0.6% and shifts atoms by up to 0.01 Å, which is averaged out in the structure that is given."]}, "run_times": {"relaxation_and_ground_state": ["The learned potential PET-OMat, first guess at the structure, which DFT may not use (8 atoms): 11 s on 4 vCPUs (AMD EPYC).", "r²SCAN single point, 11 runs (8 atoms): from 12 s (288 k-points, light settings) to 88 s (288 k-points, spin-polarised, light settings) on 4 vCPUs (Intel Xeon), summing to 6.8 min.", "r²SCAN single point, 16 runs (spin-polarised): from 14 s (16 atoms, 144 k-points, light settings) to 47 s (8 atoms, 768 k-points) on 16 vCPUs, summing to 6.7 min.", "r²SCAN relaxation, 9 runs (spin-polarised): from 16 s (8 atoms, 288 k-points, 8 steps) to 2.0 min (8 atoms, 336 k-points, 7 steps) on 16 vCPUs, summing to 9.0 min.", "r²SCAN single point, 2 runs (8 atoms, spin-polarised): 1.9 min (105 k-points) and 4.7 min (240 k-points, light settings) on 4 vCPUs (Intel Xeon).", "r²SCAN relaxation (8 atoms, 288 k-points, spin-polarised, 12 steps): 19 min on 16 vCPUs (Intel Xeon).", "r²SCAN single point with band energies (8 atoms, 768 k-points, bands at 496 k-points, spin-polarised): 45 s on 16 vCPUs (Intel Xeon).", "r²SCAN single point with density of states (8 atoms, 6×6×6 k-mesh, 12×12×12 k-mesh for the density of states, spin-polarised): 31 s on 16 vCPUs (Intel Xeon).", "r²SCAN+SOC single point with density of states (8 atoms, 6×6×6 k-mesh, 12×12×12 k-mesh for the density of states): 76 s on 16 vCPUs (Intel Xeon).", "Together these used 11 vCPU-hours."]}}